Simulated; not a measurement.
{"formula": "LiTl3Zr3S8", "space_group": "R-3m", "property": "electric field gradients and quadrupole couplings", "method": {"name": "r²SCAN", "program": "dft", "known_error": "In our tests on 74 crystals, 83 quadrupole couplings of various elements lay typically 10% from the measured ones, and within 25% four times in five, though small ones can be far off."}, "notes": ["The gradients are for atoms at rest. Vzz is the tensor's principal value of largest size. A coupling is the size of eQVzz/h, for the isotope's tabulated quadrupole moment Q (Stone, IAEA, INDC(NDS)-0833, 2021). A site's number counts its element's sites in the structure's order.", "Spin–orbit coupling is left out, which can move the gradients at and beside Tl. In our tests it moved some heavy elements' by next to nothing, and Bi's in Bi₂Se₃ by over half.", "We haven't compared a gradient at Tl with measurement, so the known error doesn't cover it."], "caution": "The crystal's structure or ground state is in some doubt; see the notes after the results.", "values": {"sites": {"Li": {"Vzz_1e21_V_per_m2": 0.0}, "Tl": {"Vzz_1e21_V_per_m2": -8.88, "asymmetry": 0.5}, "Zr": {"Vzz_1e21_V_per_m2": 6.78, "asymmetry": 0.09, "isotope": "91Zr", "quadrupole_coupling_size_MHz": 28.9, "highest_NQR_line_MHz": 8.65}, "S1": {"Vzz_1e21_V_per_m2": 0.71, "asymmetry": 0.0, "isotope": "33S", "quadrupole_coupling_size_MHz": 1.2, "highest_NQR_line_MHz": 0.6}, "S2": {"Vzz_1e21_V_per_m2": -4.52, "asymmetry": 0.32, "isotope": "33S", "quadrupole_coupling_size_MHz": 7.59, "highest_NQR_line_MHz": 3.86}}}, "structure": {"cell": {"a": 7.512, "c": 22.462}, "sites": [["Li", "3a", 0, 0, 0], ["Tl", "9d", 0.5, 0, 0.5], ["Zr", "9e", 0.5, 0, 0], ["S", "6c", 0, 0, 0.2681], ["S", "18h", 0.1608, 0.8392, 0.6039]], "relaxed_in": "r²SCAN", "starting_structure": "a calculated one from the Alexandria database"}, "ground_state": {"method": "r²SCAN", "program": "dft", "energy_above_hull_meV_per_atom": 45, "magnetic_order": "none"}, "notes_on_the_results": {"notes": ["At Li, Vzz is under 0.005 in size, and is counted as zero.", "The remaining notes are on the crystal's structure and ground state.", "Without spin–orbit coupling, a narrow gap in r²SCAN of a compound of Sb, Te, Hg or Tl can be too wide as well as too narrow."]}, "run_times": {"this_property": ["r²SCAN single point with electric field gradients (15 atoms, 100 k-points): 21 s on 4 vCPUs (Intel Xeon)."]}}